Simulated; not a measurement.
{"formula": "Ca2Pt5Ga4", "space_group": "Fmmm", "property": "Bader charges", "method": {"name": "r²SCAN, with Bader's analysis of the density", "program": "our DFT code", "known_error": "In our tests on over 100 crystals, our DFT code's and VASP's mean charges of an element differed by 0.01 e in the median, and by about 0.3 e at most, in perchlorates, where our DFT code's match a calculation with all the electrons."}, "notes": ["Sites are numbered by element in the order of the structure's list, and are given only where an element's atoms differ by 0.05 e or more.", "A Bader charge is not an oxidation state: in a salt it's usually smaller, and in an alloy it also counts how the atoms share the space.", "Our own script averages the atoms' charges, and gives any maximum of the density on a bond between two like atoms of a non-metal or metalloid to those atoms.", "Electrons between the atoms, as in an electride, count as an atom's unless the density has a maximum there.", "The values leave out spin–orbit coupling."], "structure": {"cell": {"a": 5.631, "b": 9.569, "c": 15.367}, "sites": [["Ca", "8i", 0, 0, 0.378], ["Pt", "4a", 0, 0, 0], ["Pt", "8e", 0.25, 0.25, 0], ["Pt", "8f", 0.25, 0.25, 0.25], ["Ga", "16m", 0, 0.1605, 0.1292]], "relaxed_in": "r²SCAN", "starting_structure": "a calculated one from the Alexandria database"}, "values": {"mean_charges_e": {"Ca": 1.48, "Pt": -1.0, "Ga": 0.51}, "charges_of_unlike_sites_e": {"Pt1": -0.98, "Pt2": -0.91, "Pt3": -1.11}, "mean_basin_volumes_Å3": {"Ca": 14.1, "Pt": 24.0, "Ga": 14.6}}, "ground_state": {"method": "r²SCAN", "program": "our DFT code", "energy_above_hull_meV_per_atom": 38, "magnetic_order": "none"}, "run_times": {"this_property": ["Our DFT code, r²SCAN single point with Bader charges (11 atoms, 448 k-points): 50 s on 4 vCPUs (AMD EPYC)."]}}